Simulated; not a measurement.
{"formula": "Cu4CdZnSn2S8", "space_group": "P-42m", "property": "point defect", "of": {"defect": "Li on Cd's site"}, "method": {"name": "HSE06 supercell at one k-point, with the atoms held where r²SCAN left them after a search in PBEsol, and corrected for its size", "program": "VASP 6.6.1, with our DFT code for the band gap and the permittivities, and pydefect 0.10.1 for the correction"}, "notes": ["Charges from +1 to −1 were calculated, in a supercell of 64 atoms whose images lie 11.0 Å apart. There, at one mean-value k-point, away from Γ, VASP relaxed eight defect structures with PBEsol, and then, with r²SCAN, the best at each charge that the defect held. A relaxation stops, often at its first step in the second functional, once it is predicted to gain under 4 meV more in the first or 8 meV in the second, and that gain is counted. One that runs out of steps may have up to 50 meV left. The size correction (after Kumagai and Oba) uses a static permittivity of 11.0 to 11.5 by axis, from our DFT code's perturbation theory with r²SCAN. That functional gives this crystal a direct gap of only 0.31 eV, so the permittivity is a rough one, from a coarse k-mesh that avoids the points of high symmetry.", "Only the nearest neighbours are listed, so longer bonds may be left out.", "A shallow level's depth isn't the hybrid's own, since the model takes its mass and permittivity from the study in r²SCAN.", "The remaining notes are on the crystal's structure and ground state.", "r²SCAN puts Cu's and Ag's filled d levels too high, so such a compound's gap is typically 0.6 to 1.1 eV too narrow, and can close."], "caution": "Some of these results are doubtful; see the notes after them.", "values": {"host_band_gap_eV": 1.14, "stable_charges": [0, -1], "transition_levels": [{"charges": "0/-1", "above_valence_band_eV": 0.06, "below_conduction_band_eV": 1.07, "kind": "shallow acceptor"}]}, "structure": {"cell": {"a": 5.488, "c": 10.894}, "sites": [["Cu", "4m", 0, 0.5, 0.256], ["Cd", "1a", 0, 0, 0], ["Zn", "1b", 0.5, 0.5, 0.5], ["Sn", "1c", 0, 0, 0.5], ["Sn", "1d", 0.5, 0.5, 0], ["S", "4n", 0.2569, 0.2569, 0.142], ["S", "4n", 0.2558, 0.2558, 0.6303]], "relaxed_in": "r²SCAN", "starting_structure": "a calculated one from the Materials Project"}, "ground_state": {"method": "r²SCAN", "program": "our DFT code", "energy_above_hull_meV_per_atom": 10, "magnetic_order": "none"}, "notes_on_the_results": {"notes": ["VASP then ran HSE06 on two of the defect's structures and on the perfect cell, with the atoms held. Those are the states that were stable in r²SCAN or might become so, and the hybrid hasn't tested any other charge. The valence-band top is the perfect cell's highest level, moved by r²SCAN's step from its k-point to the true top, and the gap of 1.1 eV is HSE06's by our DFT code. These values leave out spin–orbit coupling, which narrows the ground state's gap by 0.02 eV.", "As the Fermi level rises through the gap, the defect's charge goes from 0 to −1. (0/−1) is shallow: no deeper state of its hole was found, and a hydrogen-like model with a calculated band mass of 0.61 free-electron masses binds it by roughly 0.064 eV. No positive state was found to be stable in the gap.", "Counting from the valence-band top, the study from r²SCAN's energies, in the same gap, has (0/−1) shallow, about 0.064 eV from the valence-band top by a hydrogen-like model.", "At a charge of −1, it has 4 S at 2.42 Å, where Cd had 4 S at 2.52 Å.", "In HSE06 some of the charge is in a band at a charge of 0, so that state is left out.", "These further numbers aren't settled. A state at a charge of 0 isn't counted, since some of the charge is in a band. If it is counted, then by HSE06's own states, at 0 and −1, (0/−1) lies 0.16 eV above the valence-band top. The energy of so spread a hole depends on the cell. At its one k-point, the perfect crystal's highest filled level lies 0.11 eV below the valence-band top, and the hole gains up to 0.10 eV by exchange with itself."], "on_the_method": {"known_error": "Only two deep acceptors' levels were checked, which were 0.06 and 0.13 eV deeper than measured."}}, "run_times": {"this_property": ["Our DFT code, r²SCAN single point (16 atoms, 36 k-points): 11 s on 4 vCPUs (Intel Xeon).", "Our DFT code, HSE06 single point with band energies (16 atoms, 75 k-points, bands at 4 k-points): 4.2 min on 16 vCPUs (Intel Xeon).", "Our DFT code, r²SCAN single point with band energies (16 atoms, 64 k-points, bands at 4 k-points): 12 s on 4 vCPUs (Intel Xeon).", "Our DFT code, r²SCAN DFPT permittivity and Born charges with their ground state (16 atoms, 32 k-points): 3.0 min on 16 vCPUs (Intel Xeon).", "Our DFT code, r²SCAN DFPT Γ-point phonons with their ground state (16 atoms, 32 k-points): 17 min on 16 vCPUs (Intel Xeon).", "pydefect, finite-size charge corrections, 8 runs: 2 to 4 s each on 4 vCPUs (AMD EPYC), summing to 24 s.", "Its runs, timed or not, include those on the perfect crystal, and the semilocal search for the defect's structures."]}}